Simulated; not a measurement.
{"formula": "CeMg", "space_group": "P4/mmm", "property": "a calculation that gave no result", "of": {"calculation": "small strains"}, "method": {"name": "small strains, for the crystal as relaxed in r²SCAN", "program": "The DFT code for the ground state"}, "notes": ["The remaining notes are on the crystal's structure and ground state.", "r²SCAN leaves the 4f electron of trivalent Ce at the Fermi level, which can make an insulator a metal. A partly filled 4f shell has several states in r²SCAN, and a calculation can end in one that is up to 0.1 eV per atom above the lowest.", "r²SCAN can give a metal moments that are too large, or that the real one lacks, and can choose the wrong order."], "caution": "The crystal's structure or ground state is in some doubt; see the notes after the results.", "structure": {"cell": {"a": 3.826, "c": 4.101}, "sites": [["Ce", "1a", 0, 0, 0], ["Mg", "1d", 0.5, 0.5, 0.5]], "relaxed_in": "r²SCAN", "starting_structure": "a calculated one from the Materials Project"}, "ground_state": {"method": "r²SCAN", "program": "dft", "energy_above_hull_meV_per_atom": 30, "magnetic_order": "antiferromagnetic"}, "notes_on_the_results": {"notes": ["A strained cell's electrons did not reach self-consistency.", "The remaining notes are on the crystal's structure and ground state.", "The crystal's relaxation began in space group Pm-3m with 2 atoms in the primitive cell, and didn't keep that symmetry.", "Another structure of this formula, one from the Materials Project in space group C2/m, lies 7 meV per atom below the crystal."]}, "run_times": {"this_calculation": ["r²SCAN relaxation in a fixed cell for the elastic constants, with its SCF unconverged, 4 runs (4 atoms, 3,249 k-points, spin-polarised): 3.0 to 5.8 min each on 16 vCPUs (AMD EPYC), summing to 17 min."]}}